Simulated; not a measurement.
{"subject": "Diffusion of one Ru adatom at an A step (with a square microfacet) of Os(0001)", "series": ["Adatoms at an A step (with a square microfacet) of Os(0001), in which the adatom changes", "Ru adatoms at an A step (with a square microfacet) of metals' close-packed faces, in which the substrate's metal changes"], "substrate": "The cell has Os₁₀₈ and one adatom, in 8.19 × 19.40 Å at 90°, and is 24.6 Å high. It was cut from the hcp crystal (a = 2.731 Å in r²SCAN+rVV10, and r²SCAN+rVV10's c/a of 1.578), with close-packed rows along x, and its lowest 54 atoms are held. The slab is the vicinal (1 0 -1 8) face, whose straight steps have no kinks and lie only four or five rows apart. The clean slab was relaxed in each semilocal method, also from one random shake, which found nothing lower by over 0.02 eV. No other reconstruction was tried, whatever the real face does.", "method": {"r²SCAN+rVV10": "Plane-wave PAW in the DFT code, with a cutoff of 570 eV (the middle of a smooth one), 4 × 2 k-points shifted off Γ, Gaussian smearing of 0.15 eV extrapolated to zero, and a dipole correction. Spin is collinear, with a free moment. Each site and saddle is converged to 0.03 eV/Å on DFT's own forces, and each saddle's DFT curvature along its path is negative or nearly zero, unless a doubt says otherwise. Forces had an SCF tolerance of 1e-6 eV an atom, which is looser than the default. Each energy had the default, and the program's search for lower electronic states.", "PBEsol": "Converged in the same way at its own lattice constant (-0.1%), with a cutoff of 420 eV. Its points began at r²SCAN+rVV10's, and it had no search of its own for other sites or paths.", "RPBE": "Converged in the same way at its own lattice constant (+1.2%), with a cutoff of 420 eV. Its points began at r²SCAN+rVV10's, and it had no search of its own for other sites or paths.", "search": "The learned potential PET-MAD-S v1.6.0, corrected to this case's 38 r²SCAN+rVV10 points, proposed the structures. From 18 unlike places it found 8 sites and traced 5 paths between sites, and 2 exchanges with one surface atom, of which DFT followed the lowest if it came within about 0.6 eV of the hops. Every energy here is DFT's, but which sites a saddle joins, and the stability of each point in other directions, rest on that corrected potential.", "left_out": "The energies have no zero-point or thermal part, and no spin–orbit coupling. The cell is neutral, and the surface has no defects but those named."}, "known_errors": ["Against 5 measured barriers along steps, r²SCAN+rVV10's median error is 35% (0.27 eV), and against 10 measured Ehrlich–Schwoebel barriers it is 0.15 eV (120% of their mean size), with 0.68 eV the worst. PBEsol's are 39% and 136%, and RPBE's 30% and 98%. Always guessing the median measured value would err by 18% and 0.05 eV (44%), so both miss our marks. It was noticed afterwards that one measured descent probably counts from a trap at the step's brink. Counted so, r²SCAN+rVV10's median error falls to 0.10 eV (85%), which still misses. Real steps have kinks, at which descent can be easier. On flat faces, mostly of metals, r²SCAN+rVV10's barriers have a median error of 26% against 87 measurements, which misses our mark of 20%.", "Against 26 measured adsorption energies of metal atoms, nearly all on metals, r²SCAN+rVV10's median error is 26% (0.53 eV; always guessing the measured median gives 15%), and it binds too strongly in 21. That misses our mark of 10%.", "A harder search from other starts, begun on another potential, was made for 7 random cases of this sort (1 slower one had not ended, and may do worse). It changed none of 27 barriers by over 0.03 eV, and 1 more had a value in only one of the searches. Rearranged structures are only met by chance, and it met one over 0.1 eV below the usual search's lowest in none of those cases.", "In 4 random cases at steps, one more layer with a finer k-mesh and more vacuum changed barriers by a mean of 0.02 eV (4% of their mean size) and at most 0.05 eV, and adsorption energies by a mean of 0.01 eV (1% or less of their mean size) and at most 0.01 eV. It changed one case's Ehrlich–Schwoebel barriers by more, from +0.09 to -0.06 eV by a hop, and from -0.07 to -0.16 by exchange. Wider terraces weren't tried. "], "meanings": "An adsorption energy is from the clean slab and the free atom, and is negative where the atom binds. The terrace's hop runs along the step, between the first and second rows behind the edge's own. A barrier for descending counts from the lowest site at the brink, or from the terrace's if the brink has none. An Ehrlich–Schwoebel barrier is the descent's saddle less that of the terrace's hop. In an exchange the adatom takes the place of an atom of the edge, and pushes it out to the step's foot. Exchange on the terrace and along the foot isn't covered, though on some (100) faces it is the terrace's easier move.", "energies_eV": {"barrier for hopping on the terrace": {"r²SCAN+rVV10": 0.542}, "barrier for hopping along the step's foot": {"r²SCAN+rVV10": 1.265, "PBEsol": 1.505, "RPBE": 1.323}, "barrier for descending by a hop": {"r²SCAN+rVV10": 0.848, "PBEsol": 1.02, "RPBE": 0.827}, "barrier for descending by exchange": {"r²SCAN+rVV10": 1.114, "PBEsol": 1.192, "RPBE": 1.153}, "adsorption energy at the step's foot": {"r²SCAN+rVV10": -6.939, "PBEsol": -7.926, "RPBE": -6.256}}, "agreement_between_methods": ["The barrier for hopping along the step's foot spans 0.240 eV among these 3 methods, or 18% of their mean size.", "They disagree on the sign of the Ehrlich–Schwoebel barrier, by a hop.", "The adsorption energy at the step's foot spans 1.670 eV among these 3 methods, or 24% of their mean size.", "Of descent by a hop and descent by exchange, descent by a hop is lower in r²SCAN+rVV10, PBEsol and RPBE."], "rates_per_second": {"about": "At 25, 100, 250 and 400 °C, for crossing one copy of that saddle from the site that its barrier counts from, by transition-state theory with no tunnelling or recrossing. Every method takes r²SCAN+rVV10's prefactors, which treat the adatom alone, on a held slab, as a quantum harmonic oscillator. The prefactors haven't been checked against measurements, and an error of 0.1 eV in a barrier changes a rate 49-fold at 25 °C and 5.6-fold at 400 °C.", "hopping on the terrace": {"prefactor": "4.1e12, 4.0e12, 4.0e12, 4.0e12 (from vibrations of 3.7, 3.8 and 5.6 THz at the site, and 3.6 and 5.5 THz across the saddle)", "r²SCAN+rVV10": "2.8e3, 1.9e5, 2.4e7, 3.5e8", "PBEsol": "2.6e-1, 1.2e2, 1.2e5, 5.8e6", "RPBE": "1.2e1, 2.4e3, 1.1e6, 3.1e7", "fastest_over_slowest": "1.1e4, 1.6e3, 2.0e2, 61"}, "hopping along the step's foot": {"prefactor": "7.6e12, 7.5e12, 7.4e12, 7.4e12 (from vibrations of 3.9, 4.1 and 6.2 THz at the site, and 2.3 and 5.9 THz across the saddle)", "r²SCAN+rVV10": "3.2e-9, 6.2e-5, 4.8e0, 2.5e3", "PBEsol": "2.8e-13, 3.5e-8, 2.4e-2, 4.0e1", "RPBE": "3.3e-10, 1.0e-5, 1.3e0, 9.2e2", "fastest_over_slowest": "1.1e4, 1.7e3, 2.1e2, 63"}, "descending by a hop": {"prefactor": "4.8e12, 4.8e12, 4.7e12, 4.7e12 (from vibrations of 3.3, 4.0 and 7.2 THz at the site, and 3.5 and 6.0 THz across the saddle)", "r²SCAN+rVV10": "2.2e-2, 1.7e1, 3.2e4, 2.1e6", "PBEsol": "2.8e-5, 8.0e-2, 7.0e2, 1.1e5", "RPBE": "5.1e-2, 3.2e1, 5.1e4, 3.0e6", "fastest_over_slowest": "1.8e3, 4.0e2, 72, 28"}, "descending by exchange": {"prefactor": "4.1e12, 4.0e12, 4.0e12, 4.0e12 (assumed to be that for hopping on the terrace, so these rates may be tenfold off or more)", "r²SCAN+rVV10": "6.0e-7, 3.6e-3, 7.4e1, 1.8e4", "PBEsol": "2.9e-8, 3.2e-4, 1.3e1, 4.8e3", "RPBE": "1.3e-7, 1.1e-3, 3.1e1, 9.3e3", "fastest_over_slowest": "21, 11, 5.6, 3.8"}}, "sites_and_saddles_in_r²SCAN+rVV10": {"terrace site": {"nearest_neighbours_A": "2 Os at 2.40, 1 Os at 2.41", "distance_beyond_the_edge's_row_A": -2.97, "height_over_the_edge's_row_A": 1.77, "most_displaced_atom_of_the_slab": "Os, by 0.15 Å", "adatom's_Bader_charge_e": -0.04, "adatom's_Hirshfeld_moment_muB": 0.57, "cell's_moment_muB": 1.59, "change_in_the_work_function_eV": -0.34, "atoms_around_the_adatom_A": "Ru 0.00 0.00 0.00; Os 1.48 1.19 -1.46; Os -1.49 1.19 -1.46; Os 0.00 -1.31 -2.02; Os 0.00 3.36 -1.06; Os 2.76 -1.21 -2.06; Os -2.76 -1.21 -2.06; Os 0.00 0.81 -3.75"}, "saddle on the terrace": {"energy_over_the_terrace_site_eV": 0.542, "nearest_neighbours_A": "1 Os at 2.41, 1 Os at 2.43, 1 Os at 2.79", "distance_beyond_the_edge's_row_A": -3.55, "height_over_the_edge's_row_A": 1.96, "most_displaced_atom_of_the_slab": "Os, by 0.13 Å", "adatom's_Bader_charge_e": 0.11, "adatom's_Hirshfeld_moment_muB": 2.1, "cell's_moment_muB": 4.03, "change_in_the_work_function_eV": -0.35, "adatom's_rough_share_of_the_motion_along_the_path": 0.94, "atoms_around_the_adatom_A": "Ru 0.00 0.00 0.00; Os 0.98 -0.69 -2.10; Os -0.51 1.81 -1.53; Os -1.78 -0.61 -2.06; Os 2.30 1.74 -1.57; Os -0.42 -2.89 -2.64; Os -3.19 1.74 -1.60; Os 0.93 1.41 -3.81"}, "site at the brink": {"energy_over_the_terrace_site_eV": -0.222, "nearest_neighbours_A": "2 Os at 2.37, 1 Os at 2.49", "distance_beyond_the_edge's_row_A": -0.49, "height_over_the_edge's_row_A": 1.8, "most_displaced_atom_of_the_slab": "Os, by 0.15 Å", "adatom's_Bader_charge_e": -0.09, "adatom's_Hirshfeld_moment_muB": -0.02, "cell's_moment_muB": 0.43, "change_in_the_work_function_eV": -0.34, "atoms_around_the_adatom_A": "Ru 0.00 0.00 0.00; Os 1.47 0.97 -1.59; Os -1.47 0.97 -1.59; Os 0.00 -1.36 -2.08; Os 2.75 -1.30 -2.12; Os -2.75 -1.30 -2.12; Os 0.00 0.71 -3.77"}, "saddle of the descent by a hop": {"energy_over_the_terrace_site_eV": 0.627, "nearest_neighbours_A": "2 Os at 2.36", "distance_beyond_the_edge's_row_A": 0.8, "height_over_the_edge's_row_A": 1.81, "most_displaced_atom_of_the_slab": "Os, by 0.08 Å", "adatom's_Bader_charge_e": 0.02, "adatom's_Hirshfeld_moment_muB": 1.64, "cell's_moment_muB": 0.73, "change_in_the_work_function_eV": -0.36, "adatom's_rough_share_of_the_motion_along_the_path": 0.98, "atoms_around_the_adatom_A": "Ru 0.00 0.00 0.00; Os 1.40 -0.36 -1.87; Os -1.40 -0.36 -1.87; Os 0.00 -2.53 -2.40; Os 0.00 -0.54 -4.09; Os 1.37 1.78 -3.54; Os -1.37 1.78 -3.54"}, "saddle of the descent by exchange": {"energy_over_the_terrace_site_eV": 0.892, "nearest_neighbours_A": "1 Os at 2.31, 1 Os at 2.50, 1 Os at 2.52", "distance_beyond_the_edge's_row_A": -0.33, "height_over_the_edge's_row_A": 1.17, "most_displaced_atom_of_the_slab": "Os, by 1.53 Å, with its neighbours 1 Ru at 2.31, 1 Os at 2.41, 1 Os at 2.42 Å", "adatom's_Bader_charge_e": -0.01, "adatom's_Hirshfeld_moment_muB": 0.93, "cell's_moment_muB": 0.72, "change_in_the_work_function_eV": -0.09, "adatom's_rough_share_of_the_motion_along_the_path": 0.42, "atoms_around_the_adatom_A": "Ru 0.00 0.00 0.00; Os -1.25 1.81 -0.71; Os 0.95 -1.69 -1.58; Os 2.24 0.55 -1.03; Os -1.80 -1.61 -1.51; Os 0.93 0.41 -3.24; Os -3.27 0.55 -1.03; Os -1.76 0.42 -3.15; Os -0.39 2.77 -2.76"}, "site at the step's foot": {"nearest_neighbours_A": "2 Os at 2.52, 2 Os at 2.57, 1 Os at 2.75", "distance_beyond_the_edge's_row_A": 2.26, "height_over_the_edge's_row_A": 0.01, "most_displaced_atom_of_the_slab": "Os, by 0.08 Å", "adatom's_Bader_charge_e": 0.04, "adatom's_Hirshfeld_moment_muB": -0.85, "change_in_the_work_function_eV": -0.12, "atoms_around_the_adatom_A": "Ru 0.00 0.00 0.00; Os -1.41 -0.05 -2.09; Os 1.41 -0.05 -2.09; Os -1.35 -2.13 -0.50; Os 1.35 -2.13 -0.50; Os 0.00 2.22 -1.63; Os 0.00 -2.39 -2.66; Os -2.74 2.23 -1.67; Os 2.74 2.23 -1.67"}, "saddle along the step's foot": {"energy_over_the_terrace_site_eV": -0.213, "nearest_neighbours_A": "1 Os at 2.42, 1 Os at 2.68, 2 Os at 2.79", "distance_beyond_the_edge's_row_A": 2.81, "height_over_the_edge's_row_A": 0.04, "most_displaced_atom_of_the_slab": "Os, by 0.13 Å", "adatom's_Bader_charge_e": 0.18, "adatom's_Hirshfeld_moment_muB": 2.08, "cell's_moment_muB": 2.72, "change_in_the_work_function_eV": -0.17, "adatom's_rough_share_of_the_motion_along_the_path": 0.98, "atoms_around_the_adatom_A": "Ru 0.00 0.00 0.00; Os 0.00 -0.58 -2.35; Os 0.00 -2.59 -0.67; Os 1.35 1.66 -1.78; Os -1.35 1.66 -1.78; Os 2.74 -0.57 -2.28; Os -2.74 -0.57 -2.28; Os 2.74 -2.72 -0.65; Os -2.74 -2.72 -0.65"}}, "clean_surface": {"work_function_eV": {"r²SCAN+rVV10": 5.12, "PBEsol": 5.11, "RPBE": 4.85}}, "free_atom": {"moment_muB": {"r²SCAN+rVV10": 4.0, "PBEsol": 4.0, "RPBE": 4.0}}, "run_times": ["r²SCAN+rVV10 relaxation of a bulk metal in the DFT code (2 atoms): 18 s on 8 vCPUs (AMD EPYC).", "r²SCAN+rVV10 relaxation of a clean slab (108 atoms): 120 s on one H100.", "search for sites and paths on the learned potential PET-MAD-S v1.6.0 (109 atoms): 458 s on 8 vCPUs (AMD EPYC).", "r²SCAN+rVV10 single points that steer the search in the DFT code, 6 runs (109 atoms): 28 to 115 s each on one H100.", "search for sites and paths on the learned potential PET-MAD-S v1.6.0, corrected to the DFT points so far, 5 runs (109 atoms): 235 to 420 s each on 8 vCPUs (AMD EPYC, Intel Xeon).", "r²SCAN+rVV10 points that settle a minimum, and its search for lower states, in the DFT code, 4 runs (109 atoms): 124 to 198 s each on one H100.", "r²SCAN+rVV10 points that settle a saddle, and its search for lower states, in the DFT code, 4 runs (109 atoms): 154 to 236 s each on one H100.", "r²SCAN+rVV10 single point of a clean slab, with the search for lower states, in the DFT code (108 atoms): 113 s on one H100.", "r²SCAN+rVV10 states of a free atom in the DFT code (1 atoms): 60 s on 8 vCPUs (AMD EPYC).", "r²SCAN+rVV10 single points for the adatom's vibrations in the DFT code, 6 runs (109 atoms): 85 to 125 s each on one H100.", "PBEsol relaxation of a bulk metal in the DFT code (2 atoms): 9 s on 8 vCPUs (AMD EPYC).", "PBEsol relaxation of a clean slab, 2 runs (108 atoms): 11 to 28 s each on one H100.", "PBEsol single point of a clean slab, with the search for lower states, in the DFT code (108 atoms): 26 s on one H100.", "PBEsol states of a free atom in the DFT code (1 atoms): 14 s on 8 vCPUs (AMD EPYC).", "PBEsol points that settle a minimum, and its search for lower states, in the DFT code, 3 runs (109 atoms): 37 to 51 s each on one H100.", "PBEsol points that settle a saddle, and its search for lower states, in the DFT code, 4 runs (109 atoms): 61 to 78 s each on one H100.", "RPBE relaxation of a bulk metal in the DFT code (2 atoms): 9 s on 8 vCPUs (AMD EPYC).", "RPBE relaxation of a clean slab, 2 runs (108 atoms): 13 to 44 s each on one H100.", "RPBE single point of a clean slab, with the search for lower states, in the DFT code (108 atoms): 28 s on one H100.", "RPBE states of a free atom in the DFT code (1 atoms): 16 s on 8 vCPUs (AMD EPYC).", "RPBE points that settle a minimum, and its search for lower states, in the DFT code, 3 runs (109 atoms): 47 to 57 s each on one H100.", "RPBE points that settle a saddle, and its search for lower states, in the DFT code, 4 runs (109 atoms): 59 to 81 s each on one H100."]}